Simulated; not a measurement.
{"step": "AlH(CH3)2* + ScCl3* → AlH(CH3)2Cl* + ScCl2*", "face": "Al₃Sc(111)", "about": "Part of a network of reactions for the thermal atomic layer deposition of Al3Sc on itself. The slab was cut from the crystal at rev-vdW-DF2's lattice (a = 4.094 Å), and is 7.3 Å thick, with its lowest 50% of atoms held and Al and Sc outermost. In rev-vdW-DF2 it had the lowest surface energy of 9 endings of 5 low-index faces that aren't polar, each in its smallest cell, at chemical potentials midway between those of the film's equilibria with its two neighbouring solids. In rev-vdW-DF2's tests of this slab with Cl, CO and an adatom, a finer k-mesh than the energies' moved an energy of adsorption by up to 0.03 eV (2.3%), a wider cell (where the site was the same) by 0.04 eV (2.8%), and more held layers by 0.11 eV (7.6%), where the percentages are of those energies' mean size.", "method": "Plane-wave PAW DFT in our DFT code. rev-vdW-DF2 made the structures and vibrations, from starts that learned potentials proposed, and r²SCAN+rVV10, optB88-vdW and RPBE are single points on those structures. optB88-vdW is close kin to rev-vdW-DF2, so their agreement shows little, and RPBE has no dispersion, so it binds large fragments too weakly. A star marks what is adsorbed. Each fragment is alone in its cell on a clean face, where a film that grows is crowded and rough. Energies are electronic, with no zero-point energy unless they say so. The slab is Al48Sc16, with its lowest 32 atoms held, in a cell of 1.16 nm² by 25 Å, with a dipole correction. Its k-mesh is 2×2 shifted for structures and 3×3 shifted for energies, which are extrapolated from a Gaussian smearing of 0.2 eV. Each energy had a search for lower electronic states. rev-vdW-DF2's also tested for a magnet, and the other methods have spin only where it found one. Wavenumbers are with the slab held still, so by the reduced mass the stretch of a bond to one of its atoms is too low, by up to about half where that atom is much the lighter. Reactants and products are each at their lowest found, and apart, from runs that aren't among those timed here. For a metal complex that any cycle doses, a whole silane, H2, O2, O3 and N2O, that is only among the forms in which it lands from the gas. Atoms count as bonded within 1.22 times the sum of their covalent radii plus 0.1 Å, and hollows of different stacking aren't told apart.", "search": "The learned potential PET-MAD began 18 scans and 40 guesses with the bonds half made, and refined the lowest, which it also tried at 24 other places. Another learned potential climbed from 32 copies of the lowest tops. DFT tried 2 of the lowest paths, and a lower one may exist. Moves between sites and conformers are taken to be faster than the step. One calculator jumped between all these structures, which is the likely cause of any warning on its trajectory's energy.", "known_errors": ["Against 15 barriers of small molecules on Ru, Rh, Ir and NiAl, derived from measurements (three are those of functionals that match molecular beams, one of them RPBE), the mean absolute error was 0.41 eV (46% of the mean size) in rev-vdW-DF2, 0.50 (55%) in r²SCAN+rVV10, 0.35 (39%) in optB88-vdW and 0.16 (18%) in RPBE. On average rev-vdW-DF2 put the 7 from the gas 0.56 eV (77%) too low, the 5 splittings on the surface 0.29 eV (31%) too low and the 3 recombinations 0.28 eV (22%) too high. In rev-vdW-DF2, 29 differences between them of over 0.2 eV (0.87 on average) were 58% off, and 86% had the right sign. So rev-vdW-DF2 missed our pass mark (0.2 eV and 25%, with differences under 50% off and 85% right in sign). RPBE met it. Trends between faces are barely tested. No measured case had a halogen, a precursor or a large ligand, or was on Mo or a silicide.", "In all 26 whole reactions that were checked against tabulated enthalpies (of metal halides, carbonyls and RuO₄), all four methods put the way from the gaseous precursor to the film too far uphill, by a mean 1.6 to 1.9 eV a molecule (47% to 57% of the mean size). Their spread doesn't show this error, and how it's shared among the steps is unknown.", "A random 162 steps were searched again on PET-MAD alone, about three times as hard and from another seed. In rev-vdW-DF2 its top was over 0.1 eV lower (about 14% of a typical barrier) in 24, and that much higher in 11. Only 10 of the lower ones were converged saddles that lead to the products, and those were at most 0.5 eV lower.", "As a test of the program alone, VASP made r²SCAN+rVV10 single points on the same structures for 1099 steps of smaller fragments without spin. Its barriers differed from our DFT code's by a mean 0.004 eV (0.6% of their mean size), and by at most 0.03."], "outcome": "The top is a saddle that was converged on DFT's forces, with a negative curvature along its mode. DFT relaxations from its two sides gave the structures before and after it. Those could stop at 0.05 eV/Å, so either may be a shelf and no true minimum.", "top_above_the_reactants_eV": {"rev-vdW-DF2": 1.17, "r²SCAN+rVV10": 1.35, "optB88-vdW": 1.07, "RPBE": 1.11, "range": "0.28 eV, 24% of their mean size (0.28 eV without RPBE)"}, "reaction_energy_eV": {"rev-vdW-DF2": 0.74, "r²SCAN+rVV10": 0.8, "optB88-vdW": 0.7, "RPBE": 0.68, "range": "0.12 eV, 16% of their mean size (0.10 eV without RPBE)", "signs": "agree"}, "rates": {"about": "By transition-state theory, at kT/h over the highest in free energy of the top and the two sides, with no tunnelling, diffusion or count of equivalent paths. Where two fragments meet, a constant is per site, and is to be multiplied by both coverages. The adsorbate's atoms vibrate harmonically on a rigid slab, with imaginary modes and those under 50 cm⁻¹ raised to that, which understates the entropy of what is loosely bound.", "°C": [200, 300, 400], "forward": {"rev-vdW-DF2_zero_point_change_to_the_top_eV": 0.01, "rev-vdW-DF2_prefactor_over_the_top_at_300_°C_per_s": "2.4e+13", "log10_rate_constant_per_s": {"rev-vdW-DF2": [0.8, 3.0, 4.6], "r²SCAN+rVV10": [-1.1, 1.4, 3.2], "optB88-vdW": [1.8, 3.8, 5.3], "RPBE": [1.4, 3.5, 5.0], "range": [2.9, 2.4, 2.1], "range_without_RPBE": [2.9, 2.4, 2.1]}}, "backward": {"rev-vdW-DF2_zero_point_change_to_the_top_eV": -0.01, "rev-vdW-DF2_prefactor_over_the_top_at_300_°C_per_s": "1.2e+13", "log10_rate_constant_per_s": {"rev-vdW-DF2": [8.6, 9.5, 10.0], "r²SCAN+rVV10": [7.4, 8.4, 9.2], "optB88-vdW": [9.2, 9.9, 10.4], "RPBE": [8.6, 9.4, 10.0], "range": [1.8, 1.5, 1.2], "range_without_RPBE": [1.8, 1.5, 1.2]}}}, "in_rev-vdW-DF2": {"apart": {"AlH(CH3)2*": "Al to 2 Al and 1 Sc; C to 1 Sc; H to 1 Al and 1 Sc", "ScCl3*": "Sc to 3 Al; Cl to 1 Sc (×3)", "AlH(CH3)2Cl*": "Al to 1 Sc; Cl to 1 Sc; H to 1 Al and 1 Sc", "ScCl2*": "Sc to 3 Al and 2 Sc; Cl to 1 Sc (×2)"}, "along_the_path": {"before": {"eV_against_the_top_on_the_structures_mesh": -1.07, "parting_Sc11–Cl12_Å": 2.49, "forming_Al1–Cl12_Å": 4.38, "bonded": "Al to 1 Al and 1 Sc; H to 1 Sc; Sc to 3 Al; Cl to 1 Sc (×3)"}, "top": {"eV_against_the_top_on_the_structures_mesh": 0.0, "parting_Sc11–Cl12_Å": 4.03, "forming_Al1–Cl12_Å": 2.47, "bonded": "H to 1 Sc; Sc to 3 Al and 2 Sc; Cl to 1 Al; Cl to 1 Sc (×2)"}, "after": {"eV_against_the_top_on_the_structures_mesh": -0.03, "parting_Sc11–Cl12_Å": 4.41, "forming_Al1–Cl12_Å": 2.37, "bonded": "H to 1 Sc; Sc to 3 Al and 2 Sc; Cl to 1 Al; Cl to 1 Sc (×2)"}}, "at_the_top": {"bonds_to_the_slab_Å": {"H10–Sc(s)": [1.97], "Sc11–Al(s)": [2.71, 2.91, 2.92], "Sc11–Sc(s)": [3.62, 3.64], "Cl12–Al(s)": [2.5], "Cl13–Sc(s)": [2.64], "Cl14–Sc(s)": [2.65]}, "own_bonds_Å": {"Al1–C2": 1.96, "Al1–C6": 1.96, "Al1–H10": 1.67, "Al1–Cl12": 2.47, "Sc11–Cl13": 2.44, "Sc11–Cl14": 2.44}, "bader_charge_e": -0.86, "bader_charges_e": {"Al1": 2.26, "C2": -0.71, "C6": -0.71, "Sc11": 1.45, "Cl12": -0.89, "Cl13": -0.73, "Cl14": -0.73}, "work_function_eV": {"clean": 4.43, "with_it": 4.52}, "d_band_centre_of_the_bonded_atoms_when_clean_eV": 1.95, "largest_move_of_a_slab_atom_Å": 0.34, "wavenumbers_cm-1": "18 33 54 62 64 69 77 78 95 98 106 121 131 142 146 151 176 199 214 281 313 445 527 558 585 651 690 696 706 1179 1182 1393 1395 1398 1404 1798 2923 2925 2991 2992 3001 3005", "structure_Å": "Al1 0.00 0.00 3.14; C2 -1.54 0.84 4.01; H3 -1.28 1.86 4.35; H4 -1.87 0.28 4.90; H5 -2.40 0.93 3.33; C6 1.63 -0.67 4.00; H7 2.21 0.17 4.40; H8 2.28 -1.22 3.30; H9 1.40 -1.35 4.84; H10 0.43 0.90 1.80; Sc11 0.89 -5.65 2.02; Cl12 -0.98 -2.09 2.28; Cl13 2.82 -4.28 2.63; Cl14 0.61 -8.00 2.64; Sc(s) 0.53 1.22 -0.14; Sc(s) 0.52 -8.72 0.09; Sc(s) 3.37 -3.84 0.09; Al(s) 0.53 -3.86 -0.24; Al(s) 2.05 -6.34 -0.33; Al(s) -0.98 -6.26 -0.13; Al(s) -0.95 -1.22 -0.06"}}, "doubts": ["Some of these results are doubtful; see the notes after them."], "notes_on_the_results": {"doubts": ["On a rigid slab the saddle has no imaginary mode, so its lowest one is left out of the rates."]}, "run_times": ["a search for a fragment's poses with the learned potential PET-MAD (74 atoms): 1,032 s on 16 vCPUs (AMD EPYC).", "a search for a step's saddles with the learned potential PET-MAD (78 atoms): 2,575 s on 16 vCPUs (AMD EPYC).", "rev-vdW-DF2 search for a saddle and its ends in our DFT code, with the learned potential PET-MAD choosing the steps (78 atoms): 840 s on 16 vCPUs (AMD EPYC).", "rev-vdW-DF2 relaxation of a slab in our DFT code (64 atoms): 17 s on 16 vCPUs (AMD EPYC).", "rev-vdW-DF2 single point on a slab in our DFT code, with a search for lower electronic states, 3 runs (64 to 78 atoms): 14 to 216 s each on 16 vCPUs (AMD EPYC).", "r²SCAN+rVV10 single point on a slab in our DFT code, with a search for lower electronic states, 2 runs (64 to 78 atoms): 59 to 158 s each on 16 vCPUs (AMD EPYC).", "optB88-vdW single point on a slab in our DFT code, with a search for lower electronic states, 2 runs (64 to 78 atoms): 23 to 46 s each on 16 vCPUs (AMD EPYC).", "RPBE single point on a slab in our DFT code, with a search for lower electronic states, 2 runs (64 to 78 atoms): 12 to 23 s each on 16 vCPUs (AMD EPYC).", "searches for saddles and their ends with a learned potential, and not DFT (78 atoms): 28 s on one shared H100.", "rev-vdW-DF2 force constants of an adsorbate by finite differences in our DFT code, 3 runs (78 atoms): 269 to 383 s each on 16 vCPUs (AMD EPYC)."]}